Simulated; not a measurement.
{"property": "segregation of a dopant, solute or vacancy to a planar fault", "host": "Cu", "host_structure": "fcc", "fault": "intrinsic stacking fault on (1 1 1)", "guest": "Al on a site of Cu", "series": ["Guests on sites of Cu at the intrinsic stacking fault on (1 1 1) in fcc Cu"], "definition": "A segregation energy is that of the cell with the guest at a site, less that with it at the reference, 11.4 Å from the fault's middle. A negative one means that the fault binds the guest.", "method": "r²SCAN, with plane waves and PAW, in a fixed periodic cell of 132 sites, in which the faults lie 23 Å apart and the guest 8.8 Å from its images. The learned potential PET-MAD, which knows no charge, relaxed 15 starts, with the guest or its neighbours pushed off each site. r²SCAN relaxed every atom, from each ideal site, keeping each start's symmetry. The plane waves faded out smoothly about a cutoff of 450 eV, with Gaussian smearing of 0.2 eV, and energies are taken to zero width. It was relaxed on 4×4×1 k-points, and its energy is on 7×7×2. The DFT code's search for lower electronic states ran on each final structure, on the coarser mesh, and included magnetic ones. PBEsol and RPBE repeated the main sites as single points on r²SCAN's structures, at 360 and 360 eV. The structures were scaled by 0.997 for PBEsol and 1.027 for RPBE, which brings the pure host to that functional's own volume. There is no spin–orbit coupling, and no vibration or temperature. Neighbours are listed out to 3.08 Å, or to 1.22 times the nearest one's distance if that is more.", "known_errors": "No segregation energy has been checked directly. The changes that they imply in an intrinsic fault's energy missed their check against four measured alloys of Cu and Ag, with 5 to 10% of solute: all fell, as measured, but the median error was 75% (8 mJ/m²), and the three of Cu fell too far. Wider or longer cells, or denser k-meshes, moved the energies of ten substitutional solutes in nonmagnetic elemental metals by 0.005 eV (5%) on average, and at most by 0.02. Larger cells weren't tried in compounds. A search with three times the starts and no symmetry changed one of 13 cases drawn at random, none of them an interstitial, by over 0.01 eV. That was Ni in TiN, by 0.06, which can leave its site in several directions. A metal's expansion is an estimate, corrected by the finer mesh's stress and a guessed stiffness, and can differ by 0.05 Å from its relaxed structure's.", "segregation_energy_on_the_site_nearest_the_fault's_middle_eV": {"r2SCAN": -0.064, "PBEsol": -0.066, "RPBE": -0.047}, "agreement": "The methods agree on the sign. They span 0.019, or 32% of their mean size.", "sites": [{"height_ang": -1.04, "segregation_energy_eV": {"r2SCAN": -0.064, "PBEsol": -0.066, "RPBE": -0.047}, "r2SCAN": {"without_the_guest": {"stacking": "hexagonal", "neighbours_ang": "9 Cu at 2.529, 3 Cu at 2.535", "bader_charge_e": 0.0}, "neighbours_ang": "6 Cu at 2.542, 6 Cu at 2.549", "move_off_the_site_ang": 0.01, "bader_charge_e": 1.74, "segregation_on_the_coarser_mesh_eV": -0.057}}, {"height_ang": -3.1, "segregation_energy_eV": {"r2SCAN": -0.021, "PBEsol": -0.023, "RPBE": -0.014}, "r2SCAN": {"without_the_guest": {"stacking": "cubic", "neighbours_ang": "12 Cu at 2.528", "bader_charge_e": 0.0}, "neighbours_ang": "9 Cu at 2.543, 3 Cu at 2.550", "move_off_the_site_ang": 0.01, "bader_charge_e": 1.76, "segregation_on_the_coarser_mesh_eV": -0.027}}, {"height_ang": -5.17, "segregation_energy_eV": {"r2SCAN": -0.001}, "r2SCAN": {"without_the_guest": {"stacking": "cubic", "neighbours_ang": "12 Cu at 2.528", "bader_charge_e": 0.0}, "neighbours_ang": "6 Cu at 2.541, 6 Cu at 2.547", "move_off_the_site_ang": 0.0, "bader_charge_e": 1.76, "segregation_on_the_coarser_mesh_eV": -0.01}}, {"height_ang": -9.3, "segregation_energy_eV": {"r2SCAN": 0.001}, "r2SCAN": {"without_the_guest": {"stacking": "cubic", "neighbours_ang": "12 Cu at 2.528", "bader_charge_e": 0.0}, "neighbours_ang": "6 Cu at 2.541, 6 Cu at 2.548", "move_off_the_site_ang": 0.0, "bader_charge_e": 1.76, "segregation_on_the_coarser_mesh_eV": 0.0}}, {"height_ang": 11.36, "role": "the reference", "stands_at_eV": 0.0, "r2SCAN": {"without_the_guest": {"stacking": "cubic", "neighbours_ang": "12 Cu at 2.528", "bader_charge_e": 0.0}, "neighbours_ang": "6 Cu at 2.541, 6 Cu at 2.548", "move_off_the_site_ang": 0.0, "bader_charge_e": 1.76}}], "change_in_the_fault's_energy_for_each_percent_of_those_sites_mJ_per_m2": {"about": "It's an estimate for dilute guests spread at random, with no segregation. One part sums the energies on the 6 atomic planes of Cu nearest the fault, and is uncertain by about 0.9, from the reference alone. The other is from the fault's own stress, as each per cent changes the lattice by +0.076%, taken as alike along all axes.", "r2SCAN": -4.7, "its_parts": {"from_the_sites": -5.0, "from_the_lattice": 0.3}}, "relaxation_volume_at_the_reference_from_the_cell's_pressure_r2SCAN_ang3": 2.6, "clean_fault_r2SCAN": {"energy_mJ_per_m2": 50.4, "expansion_along_the_normal_ang": 0.01, "volume_for_each_site_ang3": 11.43}, "perfect_crystal_r2SCAN": {"space_group": "Fm-3m (225)", "unstrained_cell_to_which_the_indices_refer": {"a_ang": 3.576, "b_ang": 3.576, "c_ang": 3.576, "alpha": 90.0, "beta": 90.0, "gamma": 90.0}, "bulk_modulus_at_fixed_shape_and_sites_GPa": 162}, "structures_r2SCAN": {"about": "The atoms are those nearest the guest, in Å from it, with z along the fault's normal.", "cell_ang": [[7.585, -4.379, 0.0], [0.0, 8.759, 0.0], [0.0, 0.0, 22.719]], "at_a_height_of_-1.04_ang": ["Al 0.000 0.000 0.000", "Cu 1.272 2.201 -0.007", "Cu 2.542 0.001 -0.007", "Cu -1.270 -2.202 -0.007", "Cu 1.270 -2.202 -0.007", "Cu -2.542 0.001 -0.007", "Cu -1.272 2.201 -0.007", "Cu 1.274 0.735 2.080", "Cu 0.000 -1.471 2.080", "Cu -1.274 0.735 2.080", "Cu 1.271 0.734 -2.086", "Cu 0.000 -1.468 -2.086", "Cu -1.271 0.734 -2.086", "Cu -2.527 -1.459 2.073", "Cu 2.527 -1.459 2.073", "Cu 0.000 2.918 2.073", "Cu -2.528 -1.460 -2.080", "Cu 2.528 -1.460 -2.080", "Cu 0.000 2.920 -2.080", "Cu 0.000 0.000 4.144", "Cu 3.791 2.189 -0.007", "Cu 0.000 -4.377 -0.007", "Cu -3.791 2.189 -0.007", "Cu 1.264 -3.656 2.073", "Cu -2.534 2.923 2.073", "Cu 1.264 -3.655 -2.080", "Cu -2.534 2.922 -2.080", "Cu -1.263 -0.729 -4.147", "Cu 0.000 1.459 -4.147", "Cu 1.263 -0.729 -4.147"], "at_the_reference": ["Al 0.000 0.000 0.000", "Cu 1.271 2.201 0.000", "Cu 2.541 0.000 0.000", "Cu -1.271 -2.201 0.000", "Cu 1.271 -2.201 0.000", "Cu -2.541 0.000 0.000", "Cu -1.271 2.201 0.000", "Cu 1.272 0.734 -2.082", "Cu -1.272 -0.734 2.082", "Cu 1.272 -0.734 2.082", "Cu 0.000 -1.469 -2.082", "Cu 0.000 1.469 2.082", "Cu -1.272 0.734 -2.082", "Cu 2.528 1.459 2.072", "Cu -2.528 -1.459 -2.072", "Cu 0.000 -2.919 2.072", "Cu 2.528 -1.459 -2.072", "Cu -2.528 1.459 2.072", "Cu 0.000 2.919 -2.072", "Cu 3.793 2.190 0.000", "Cu 0.000 4.379 0.000", "Cu 3.793 -2.190 0.000", "Cu 2.534 -2.922 2.069", "Cu 1.263 -3.655 -2.069", "Cu -1.263 3.655 2.069", "Cu -2.534 2.922 -2.069", "Cu 1.263 0.729 4.142", "Cu -1.263 -0.729 -4.142", "Cu 0.000 -1.459 4.142", "Cu 1.263 -0.729 -4.142"]}, "run_times": ["r²SCAN relaxation of the perfect crystal, in the DFT code (1 atoms): 12 s on 8 vCPUs (AMD EPYC).", "r²SCAN relaxation of a fault, with single points of it and of the perfect crystal, in the DFT code (11 atoms): 221 s on 16 vCPUs (AMD EPYC).", "a search of a guest's sites and forms on the learned potential PET-MAD (132 atoms): 44 s on 16 vCPUs (AMD EPYC).", "r²SCAN runs of the wide cell without a guest, in the DFT code, 2 runs (132 atoms): 40 to 160 s each on 16 vCPUs (AMD EPYC).", "r²SCAN relaxation and single point of a guest at one site, in the DFT code, 5 runs (132 atoms): 568 to 954 s each on 16 vCPUs (AMD EPYC).", "PBEsol search for the perfect crystal's volume, in the DFT code (1 atoms): 4 s on 8 vCPUs (AMD EPYC).", "PBEsol single points on r²SCAN's structures, in the DFT code, 3 runs (132 atoms): 236 to 422 s each on 16 vCPUs (AMD EPYC).", "RPBE search for the perfect crystal's volume, in the DFT code (1 atoms): 6 s on 8 vCPUs (AMD EPYC).", "RPBE single points on r²SCAN's structures, in the DFT code, 3 runs (132 atoms): 199 to 414 s each on 16 vCPUs (AMD EPYC)."]}